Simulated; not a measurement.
{"formula": "CoSn2V3(PO4)6", "space_group": "P1", "property": "relaxed structure and formation energy", "method": {"name": "r²SCAN+U (U = 2.3 eV on Co and 1 eV on V)", "program": "dft", "known_error": "On oxides and halides with a U in our tests, it missed measured formation enthalpies by 0.03 eV per atom and volumes by 1% on average. Its competing phases and elements may have used any of our builds. Put on one zero, their energies agreed within 0.13 meV per atom in nine of ten, but about one magnetic run in fifty ended in another state."}, "notes": ["A learned potential took the relaxation's first steps, and DFT finished it. No distortion of lower symmetry was looked for, except any that an order of spins or orbitals brings, so the crystal may be unstable against one.", "The values with spin–orbit coupling rest on a further run, with no atom moved and the spins started along c. All the others leave it out.", "The hull is built from a list of measured and predicted phases of these elements, in the same method. Most of those were relaxed by a learned potential and then loosely by DFT, which in a few left the potential's cell as it was.", "The energies of the metals with a U, and of O₂, F₂ and Cl₂, each have a shift that is fitted to measured formation enthalpies.", "A label such as Sn1 counts that element's sites, in the structure's order.", "In our tests on oxides, the gap in r²SCAN with a U missed measured ones by 0.5 eV on average, and was about as often too wide as too narrow.", "r²SCAN+U can choose the wrong magnetic order, or give one to a crystal that really has none.", "With a U, an order of the d orbitals can distort a crystal far more than it really does."], "caution": "Some of these results are doubtful; see the notes after them.", "structure": {"cell": {"a": 8.246, "b": 8.283, "c": 9.04, "alpha": 117, "beta": 90.33, "gamma": 119.73}, "sites": [["Co", "1a", 0, 0, 0], ["Sn", "1a", 0.1412, 0.2705, 0.3983], ["Sn", "1a", 0.6866, 0.3466, 0.017], ["V", "1a", 0.3063, 0.6125, 0.9123], ["V", "1a", 0.5209, 0.0242, 0.5324], ["V", "1a", 0.8117, 0.6165, 0.4338], ["P", "1a", 0.1277, 0.8078, 0.2226], ["P", "1a", 0.2069, 0.8262, 0.726], ["P", "1a", 0.4183, 0.5381, 0.2197], ["P", "1a", 0.6219, 0.5221, 0.7227], ["P", "1a", 0.6921, 0.1009, 0.2219], ["P", "1a", 0.9153, 0.1065, 0.7224], ["O", "1a", 0.0308, 0.6697, 0.5561], ["O", "1a", 0.1178, 0.3034, 0.7623], ["O", "1a", 0.1355, 0.6399, 0.0611], ["O", "1a", 0.143, 0.99, 0.2029], ["O", "1a", 0.1982, 0.0056, 0.8692], ["O", "1a", 0.201, 0.6701, 0.7813], ["O", "1a", 0.2162, 0.3502, 0.1983], ["O", "1a", 0.2809, 0.9123, 0.3889], ["O", "1a", 0.3944, 0.9156, 0.6771], ["O", "1a", 0.4154, 0.5597, 0.0601], ["O", "1a", 0.4784, 0.5875, 0.7698], ["O", "1a", 0.484, 0.7452, 0.3899], ["O", "1a", 0.5125, 0.9284, 0.0641], ["O", "1a", 0.5303, 0.287, 0.6761], ["O", "1a", 0.5704, 0.4825, 0.2332], ["O", "1a", 0.6482, 0.5219, 0.5463], ["O", "1a", 0.6549, 0.1302, 0.3926], ["O", "1a", 0.7606, 0.141, 0.6686], ["O", "1a", 0.7671, 0.3252, 0.2395], ["O", "1a", 0.8167, 0.6718, 0.8597], ["O", "1a", 0.8586, 0.0628, 0.2005], ["O", "1a", 0.8773, 0.0756, 0.8732], ["O", "1a", 0.8893, 0.9073, 0.5578], ["O", "1a", 0.9253, 0.6794, 0.2472]], "relaxed_in": "r²SCAN+U (U = 2.3 eV on Co and 1 eV on V)", "before_relaxation": {"source": "a calculated one from the Alexandria database", "space_group": "R3", "cell": {"a": 8.519, "c": 22.948}, "sites": [["Co", "3a", 0, 0, 0], ["Sn", "3a", 0, 0, 0.1376], ["Sn", "3a", 0, 0, 0.6695], ["V", "3a", 0, 0, 0.3045], ["V", "3a", 0, 0, 0.5101], ["V", "3a", 0, 0, 0.8117], ["P", "9b", 0.0052, 0.7199, 0.4077], ["P", "9b", 0.0437, 0.3739, 0.5752], ["O", "9b", 0.0031, 0.8133, 0.4644], ["O", "9b", 0.0297, 0.2052, 0.8515], ["O", "9b", 0.047, 0.8368, 0.3525], ["O", "9b", 0.0535, 0.8455, 0.0687], ["O", "9b", 0.1583, 0.4765, 0.2272], ["O", "9b", 0.1637, 0.6771, 0.4139], ["O", "9b", 0.175, 0.4325, 0.6259], ["O", "9b", 0.1806, 0.4633, 0.9205]]}}, "values": {"formation_energy_eV_per_atom": -2.317, "energy_above_hull_meV_per_atom": 76, "band_gap_eV": 0.87, "gap_is_direct": false, "least_direct_gap_eV": 0.9, "density_g_per_cm3": 3.71, "volume_Å3_per_atom": 12.67, "magnetic_order": "ferromagnetic", "kind_of_order_is_decided_in_this_method": false, "net_moment_μB_per_formula_unit": 6.0, "formation_energy_with_spin_orbit_eV_per_atom": -2.316, "band_gap_with_spin_orbit_eV": 0.87, "dimensions_of_bonding": 3, "is_polar": true, "nearest_neighbours_Å": {"P–O": 1.5, "V–O": 1.78, "Co–O": 2.0, "Sn–O": 2.18}, "neighbours": {"Co": "6 O at 2.00 to 2.23 Å [CoO₆ octahedron, uneven bonds, angles 76 to 100°]", "Sn1": "3 O (1 at 2.18, 1 at 2.19 and 1 at 2.20 Å) [distorted SnO₃ trigonal pyramid]", "Sn2": "3 O (1 at 2.22, 1 at 2.26 and 1 at 2.27 Å) [SnO₃, with angles of 67, 68 and 69°]", "V1": "6 O at 1.82 to 1.98 Å [VO₆ octahedron]", "V2": "6 O at 1.83 to 1.94 Å [VO₆ octahedron]", "V3": "6 O at 1.78 to 2.10 Å [VO₆ octahedron, uneven bonds, angles 74 to 101°]", "P1, P2, P3, P4, P5 and P6": "4 O at 1.50 to 1.61 Å", "O1, O2, O3, O6, O8, O9, O10, O11, O12, O13, O14, O16, O17, O18 and O23": "1 P at 1.51 to 1.61 Å and 1 V at 1.78 to 1.98 Å (P–O–V 142 to 158°)", "O4, O7 and O21": "1 P at 1.54 to 1.55 Å, 1 Sn at 2.18 to 2.20 Å and 1 Co at 2.16 to 2.23 Å", "O5, O20 and O22": "1 P at 1.50 Å and 1 Co at 2.00 to 2.02 Å (P–O–Co 130 to 132°)", "O15, O19 and O24": "1 P at 1.56 Å, 1 V at 2.07 to 2.10 Å and 1 Sn at 2.22 to 2.27 Å"}, "shortest_distances_of_other_pairs_Å": {"Co–Sn": 3.06, "Sn–V": 3.21}, "lowest_mixture_of_other_formulas": [{"formula": "VPO4", "space_group": "Cmcm", "share_of_atoms": 0.5, "formation_energy_eV_per_atom": -2.574, "structure_is_from": "the Materials Project"}, {"formula": "Sn5(PO4)6", "space_group": "R-3", "share_of_atoms": 0.324, "formation_energy_eV_per_atom": -2.275, "structure_is_by_analogy": true}, {"formula": "Co3(PO4)2", "space_group": "P2_1/c", "share_of_atoms": 0.12, "formation_energy_eV_per_atom": -2.041, "structure_is_from": "the Materials Project"}, {"formula": "SnPO4", "space_group": "P2_1/c", "share_of_atoms": 0.056, "formation_energy_eV_per_atom": -2.233, "structure_is_by_analogy": true}], "energy_above_that_mixture_meV_per_atom": 76}, "notes_on_the_results": {"notes": ["The lowest orders that were compared lie within 1 meV per magnetic atom of each other, so in this method the crystal would order only below about 10 K, if at all, unless other pairs of spins couple more strongly.", "The crystal's relaxation began in space group R3 with 36 atoms in the primitive cell, and didn't keep that symmetry.", "Through its 6 O, Co shares a face with 1 Sn, and corners with 6 P. Through its 3 O, Sn1 shares a face with 1 Co, and corners with 3 P. Through its 3 O, Sn2 shares a face with 1 V, and corners with 3 P. Through their 6 O, V1 and V2 each share corners with 6 P. Through its 6 O, V3 shares a face with 1 Sn, and corners with 6 P. Through their 4 O, P1, P3 and P5 each share corners with 1 Co, 2 Sn and 3 V. Through their 4 O, P2, P4 and P6 each share corners with 1 Co and 3 V.", "The formation energy is relative to Co's fitted energy, grey Sn, V's fitted energy, black P (measured enthalpies usually start from red P or else from white P, which lies higher) and O₂'s fitted energy.", "No other structure of this formula was found to lie lower.", "The magnetic order is undecided, since the lowest states are too close to rank with confidence.", "Occupations of the d shells' natural orbitals, out of 1 for each spin, with U = 2.3 eV on Co and 1 eV on V: Co, majority 1.00 × 3, 0.99 × 2 and minority 0.99 × 2, 0.10 × 2, 0.03; V1, majority 0.98, 0.32, 0.27, 0.25, 0.22 and minority 0.28, 0.26, 0.18, 0.16, 0.11; V2, majority 0.97, 0.32, 0.27, 0.24, 0.23 and minority 0.28, 0.26, 0.18, 0.17, 0.12; V3, majority 0.99, 0.32, 0.28, 0.25, 0.23 and minority 0.28, 0.26, 0.18, 0.17, 0.11.", "The electrons with a U may settle in several states, and this is the lowest that a search found in this cell. The orbitals with a U have less symmetry than the starting structure, and the atoms were free to follow.", "The band gap is indirect, from the zone-boundary point k = (0.5, −0.5, 0.5) to a point near k = (0.14, 0.07, −0.15). Both edges of the gap belong to the majority spin. The least direct gap within one spin lies at Γ. Here k is in the reciprocal axes of the conventional cell."]}, "run_times": {"relaxation_and_ground_state": ["The learned potential PET-OMat, first guess at the structure, which DFT may not use (36 atoms): 14 s on 4 vCPUs (AMD EPYC).", "r²SCAN+U single point, 3 runs (36 atoms, 25 k-points, spin-polarised): 40 s to 5.7 min each on 16 vCPUs (AMD EPYC), summing to 9.1 min.", "r²SCAN+U search for the lowest filling of the orbitals, 3 runs (36 atoms, spin-polarised, light settings): from 94 s (8 k-points) to 19 min (9 k-points) on 4 vCPUs (AMD EPYC), summing to 37 min.", "r²SCAN+U single point, 33 runs: from 8 s (36 atoms, 12 k-points, spin-polarised, light settings) to 2.9 min (144 atoms, 16 k-points, spin-polarised, light settings) on 16 vCPUs (AMD EPYC), summing to 35 min.", "r²SCAN+U relaxation, 6 runs (36 atoms, spin-polarised): from 2.1 min (80 k-points, 2 steps) to 6.7 min (48 k-points, 21 steps) on 16 vCPUs (AMD EPYC), summing to 23 min.", "r²SCAN+U single point with band energies, 3 runs (36 atoms, spin-polarised): from 40 s (3×3×3 k-mesh, bands at 19 k-points) to 3.9 min (80 k-points, bands at 197 k-points) on 16 vCPUs (AMD EPYC), summing to 6.4 min.", "r²SCAN+U+SOC single point with band energies (36 atoms, 3×3×3 k-mesh, bands at 19 k-points): 1.9 min on 16 vCPUs (AMD EPYC).", "Together these used 23 vCPU-hours."]}}